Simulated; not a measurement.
{"formula": "RhSbSe4", "space_group": "C2/m", "property": "infrared spectrum", "method": {"name": "r²SCAN+rVV10, from the harmonic vibrations at Γ and the Born charges, with the response to a field in r²SCAN", "program": "dft", "known_error": "In our tests of r²SCAN on 200 measured infrared and Raman lines of 41 crystals, half of the frequencies were within 1.6% and nine in ten within 7%, soft ones worst, but no intensity was compared with a measurement."}, "notes": ["By symmetry, the optical modes are 4Ag + 2Bg, seen in Raman spectra alone; and 3Au + 6Bu, seen in infrared spectra alone.", "Only a few kinds of bond are examined in naming a mode's motion, so it may also stretch others.", "The lines are at their harmonic, transverse frequencies. Stability away from Γ wasn't calculated. Intensities are areas, averaged over directions and for a mole of the formula as it's written. A relative one has the largest as 100, and is null where symmetry forbids the line. Brackets give the direction of the field that is absorbed. Only the main shares of the kinetic energy are given.", "The values leave out spin–orbit coupling."], "caution": "Some of these results are doubtful; see the notes after them.", "structure": {"cell": {"a": 11.935, "b": 3.738, "c": 6.463, "beta": 100.68}, "sites": [["Rh", "2a", 0, 0, 0], ["Sb", "2d", 0, 0.5, 0.5], ["Se", "4i", 0.1279, 0, 0.3518], ["Se", "4i", 0.3839, 0, 0.1098]], "relaxed_in": "r²SCAN+rVV10", "starting_structure": "a calculated one from the Alexandria database"}, "values": {"infrared_active_lines": 9, "strongest_line_cm-1": 160, "its_intensity_km_per_mol": 213, "total_intensity_km_per_mol": 768, "highest_polar_longitudinal_frequency_cm-1": 262, "lines": [{"frequency_cm-1": 93, "symmetry": "Au (∥ b)", "relative_intensity": 56, "raman_active": false, "kinetic_energy": "Se 46%, Sb 41%"}, {"frequency_cm-1": 95, "symmetry": "Bu (⊥ b)", "relative_intensity": 4, "raman_active": false, "kinetic_energy": "Se 56%, Sb 27%, Rh 17%"}, {"frequency_cm-1": 136, "symmetry": "Bu (⊥ b)", "relative_intensity": 71, "raman_active": false, "kinetic_energy": "Se 68%, Sb 31%"}, {"frequency_cm-1": 148, "symmetry": "Bg", "relative_intensity": null, "raman_active": true, "kinetic_energy": "Se 100%", "motion": "stretches Sb–Se"}, {"frequency_cm-1": 160, "symmetry": "Au (∥ b)", "relative_intensity": 100, "raman_active": false, "kinetic_energy": "Se 64%, Sb 36%", "motion": "stretches Sb–Se"}, {"frequency_cm-1": 162, "symmetry": "Bg", "relative_intensity": null, "raman_active": true, "kinetic_energy": "Se 100%", "motion": "stretches Rh–Se"}, {"frequency_cm-1": 165, "symmetry": "Ag", "relative_intensity": null, "raman_active": true, "kinetic_energy": "Se 100%"}, {"frequency_cm-1": 179, "symmetry": "Ag", "relative_intensity": null, "raman_active": true, "kinetic_energy": "Se 100%"}, {"frequency_cm-1": 188, "symmetry": "Ag", "relative_intensity": null, "raman_active": true, "kinetic_energy": "Se 100%"}, {"frequency_cm-1": 205, "symmetry": "Ag", "relative_intensity": null, "raman_active": true, "kinetic_energy": "Se 100%"}, {"frequency_cm-1": 212, "symmetry": "Bu (⊥ b)", "relative_intensity": 4, "raman_active": false, "kinetic_energy": "Se 52%, Sb 33%, Rh 15%", "motion": "stretches Sb–Se"}, {"frequency_cm-1": 219, "symmetry": "Bu (⊥ b)", "relative_intensity": 3, "raman_active": false, "kinetic_energy": "Rh 63%, Se 33%", "motion": "stretches Rh–Se"}, {"frequency_cm-1": 224, "symmetry": "Au (∥ b)", "relative_intensity": 35, "raman_active": false, "kinetic_energy": "Rh 69%, Se 31%", "motion": "stretches Rh–Se"}, {"frequency_cm-1": 235, "symmetry": "Bu (⊥ b)", "relative_intensity": 84, "raman_active": false, "kinetic_energy": "Sb 49%, Se 37%", "motion": "stretches Sb–Se"}, {"frequency_cm-1": 261, "symmetry": "Bu (⊥ b)", "relative_intensity": 4, "raman_active": false, "kinetic_energy": "Rh 51%, Se 37%", "motion": "stretches Rh–Se"}]}, "ground_state": {"method": "r²SCAN+rVV10", "program": "dft", "energy_above_hull_meV_per_atom": 0, "magnetic_order": "none"}, "notes_on_the_results": {"notes": ["The second strongest line, at 235 cm⁻¹, is 84% as strong as the strongest, so a small error could make them change places.", "The Born charges, as means over directions and each element's atoms, are −0.38 for Rh, 4.11 for Sb and −0.93 for Se. A line's dipole needn't follow from the mean Born charges, since their principal values run from −1.95 to 1.14 for Rh, from 1.24 to 5.62 for Sb and from −1.78 to 0.26 for Se.", "The remaining notes are on the crystal's structure and ground state.", "In r²SCAN+rVV10, a gap as narrow as this crystal's is often half the real one, or less."]}, "run_times": {"this_property": ["r²SCAN+rVV10 finite-difference Γ-point phonons with their ground state (6 atoms, 288 k-points): 88 s on 16 vCPUs (Intel Xeon).", "r²SCAN DFPT permittivity and Born charges with their ground state (6 atoms, 288 k-points, further k-points of its own for the field's response): 47 s on 16 vCPUs (AMD EPYC).", "Together these used 36 vCPU-minutes."]}}